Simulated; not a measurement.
{"formula": "W3CrP8", "space_group": "Cm", "property": "electric field gradients and quadrupole couplings", "method": {"name": "r²SCAN", "program": "dft", "known_error": "In our tests on 74 crystals, none a known magnet or with a U, 83 quadrupole couplings lay typically 10% from the measured ones, but small ones can be far off, and in four salts with nearly degenerate d orbitals Fe's Mössbauer splittings were mostly 1.6 to 3 times too large."}, "notes": ["The gradients are for atoms at rest. Vzz is the tensor's principal value of largest size. A coupling is the size of eQVzz/h, for the isotope's tabulated quadrupole moment Q (Stone, IAEA, INDC(NDS)-0833, 2021). A site's number counts its element's sites in the structure's order.", "Spin–orbit coupling is left out, which can move the gradients at and beside W. In our tests it moved some heavy elements' by next to nothing, and Bi's in Bi₂Se₃ by over half.", "We haven't compared a gradient at W1, W2 and W3 with measurement, so the known error doesn't cover it.", "The gradients are those of the magnetic state, whose order, uneven filling of the orbitals or slight distortion can give a site a gradient or an asymmetry that the structure's symmetry forbids. Where it makes a site's atoms differ, the largest is given. An NQR line leaves out the hyperfine field of that order, which would split it.", "The remaining notes are on the crystal's structure and ground state.", "r²SCAN puts the magnetic metals Cr, Fe and Co too low in energy beside many of their compounds, so one that has been made can seem unstable, most of all where that element is among its competing phases.", "r²SCAN can give a metal moments that are too large, or that the real one lacks, and can choose the wrong order."], "caution": "Some of these results are doubtful; see the notes after them.", "structure": {"cell": {"a": 8.449, "b": 3.195, "c": 12.877, "beta": 95.36}, "sites": [["W", "2a", 0, 0, 0], ["W", "2a", 0.1071, 0, 0.7889], ["W", "2a", 0.4953, 0, 0.4899], ["Cr", "2a", 0.612, 0, 0.2897], ["P", "2a", 0.1781, 0, 0.1642], ["P", "2a", 0.1998, 0, 0.4347], ["P", "2a", 0.4033, 0, 0.8443], ["P", "2a", 0.4328, 0, 0.1366], ["P", "2a", 0.6756, 0, 0.6536], ["P", "2a", 0.704, 0, 0.9467], ["P", "2a", 0.9067, 0, 0.3428], ["P", "2a", 0.9266, 0, 0.6275]], "relaxed_in": "r²SCAN", "starting_structure": "a calculated one from the Materials Project"}, "values": {"sites": {"W1": {"Vzz_1e21_V_per_m2": 19.9, "asymmetry": 0.16}, "W2": {"Vzz_1e21_V_per_m2": 19.4, "asymmetry": 0.19}, "W3": {"Vzz_1e21_V_per_m2": 16.9, "asymmetry": 0.42}, "Cr": {"Vzz_1e21_V_per_m2": -1.7, "asymmetry": 0.85, "Vzz_axis": "at 44° to its shortest bond (to P)", "isotope": "53Cr", "quadrupole_coupling_size_MHz": 6.17, "highest_NQR_line_MHz": 3.44}, "P1": {"Vzz_1e21_V_per_m2": -6.25, "asymmetry": 0.95}, "P2": {"Vzz_1e21_V_per_m2": -1.66, "asymmetry": 0.62}, "P3": {"Vzz_1e21_V_per_m2": -2.48, "asymmetry": 0.62}, "P4": {"Vzz_1e21_V_per_m2": -5.99, "asymmetry": 0.58}, "P5": {"Vzz_1e21_V_per_m2": -5.82, "asymmetry": 0.74}, "P6": {"Vzz_1e21_V_per_m2": -2.62, "asymmetry": 0.87}, "P7": {"Vzz_1e21_V_per_m2": 1.72, "asymmetry": 1.0}, "P8": {"Vzz_1e21_V_per_m2": -6.1, "asymmetry": 0.55}}}, "ground_state": {"method": "r²SCAN", "program": "dft", "energy_above_hull_meV_per_atom": 52, "magnetic_order": "antiferromagnetic"}, "notes_on_the_results": {"notes": ["By Löwdin's projections, Cr's d orbitals hold 5.27 electrons, and dxy + dx²−y² − (dxz + dyz)/2 − dz² is −0.03, with z along the axis of Vzz. These counts move charge from anions to cations, so they compare only between sites with like neighbours, and to about 0.03 electron. A positive imbalance makes Vzz more positive, but uneven p orbitals, which aren't counted, often outweigh it.", "At W1, W2, W3, P1, P2, P3, P4, P5, P6, P7 and P8, a coarser mesh of k-points may change the gradient by up to a quarter, or by 0.04 × 10²¹ V/m² where it is small.", "Where the asymmetry is near 1, Vzz's sign and axis say little."]}, "run_times": {"this_property": ["r²SCAN single point with electric field gradients, 2 runs (24 atoms, spin-polarised): 67 s (240 k-points) and 2.2 min (560 k-points) on 16 vCPUs (AMD EPYC).", "r²SCAN single point (24 atoms, 288 k-points, spin-polarised): 91 s on 16 vCPUs (AMD EPYC).", "Together these used 77 vCPU-minutes."]}}